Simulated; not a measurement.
{"formula": "MnAgAu4Al2", "space_group": "R-3m", "property": "magnetocrystalline anisotropy and orbital moments", "method": {"name": "r²SCAN with spin–orbit coupling, in the projected form, by second variation, summed by tetrahedra", "program": "dft", "known_error": "On 20 ferromagnetic metals in our tests, given their measured structures and orders, it had the measured easy direction for 16 and the anisotropy constant within a factor of two for 10, but another order can reverse its sign. r²SCAN has no unique form for spins that can tilt. On 60 random magnets with small cells, in the DFT code but with smearing, older PAW data and coarser k-meshes, the spin–orbit part in its multicollinear form, which we trust less, differed from the projected form's by a median of 21%, and had the other sign for 6. In the projected form, second variation came within 10% of self-consistent runs for 56 of the 58 of those that had both."}, "notes": ["With so heavy an element, second variation can be a third off a self-consistent result.", "The anisotropy is for 0 K, and includes the dipolar energy. We haven't tested the orbital moments against measurements.", "An element's sites are numbered as they come in the structure.", "The remaining notes are on the crystal's structure and ground state.", "r²SCAN can give a metal moments that are too large, or that the real one lacks, and can choose the wrong order."], "structure": {"cell": {"a": 4.524, "c": 22.236}, "sites": [["Mn", "3a", 0, 0, 0], ["Ag", "3b", 0, 0, 0.5], ["Au", "6c", 0, 0, 0.1203], ["Au", "6c", 0, 0, 0.3701], ["Al", "6c", 0, 0, 0.2483]], "relaxed_in": "r²SCAN", "starting_structure": "a calculated one from the Alexandria database"}, "values": {"anisotropy_constant_MJ_per_m3": 0.79, "anisotropy_energy_meV_per_magnetic_atom": 0.65, "easy_axis": "c", "direction_is_clear_of_the_k_point_error": true, "orbital_moments_μB": {"spins along c": {"Mn": -0.013, "Au2": 0.018, "Al": 0.0}, "spins along a": {"Mn": -0.011, "Au2": 0.012, "Al": -0.004}}}, "ground_state": {"method": "r²SCAN", "program": "dft", "energy_above_hull_meV_per_atom": 38, "magnetic_order": "antiferromagnetic"}, "notes_on_the_results": {"notes": ["In the calculated order, spins are parallel out to 7.84 Å, and opposed in all of the Mn–Mn pairs at 7.86 Å and in none at 9.05 Å. The real crystal's pattern can be another.", "Spin–orbit coupling is added to the collinear state by second variation. In r²SCAN the spin moments within atomic spheres are Mn ±4.03 μB.", "The easy axis is c. Spins at right angles to it, along a, cost 0.65 meV per magnetic atom more, so K = 0.79 MJ/m³, to within about 0.11 from the k-points and how they are summed.", "In meV per magnetic atom, the energy along a less that along c is made of +0.81 from spin–orbit coupling in second variation with smearing, −0.08 from removing the smearing and −0.08 from the dipolar fields between the atoms (without a sample's shape). Half the change in each element's spin–orbit energy is Mn −0.20, Ag −0.06, Au +0.59, Al +0.00. That splits what two elements cause together equally between them, and would add up to the first part if second order were exact. Here the shares add up to +0.33, which is far from it, so they are at best a rough guide to which element causes the anisotropy.", "Orbital moments are means over a site's atoms, projected on orthogonalised (Löwdin) atomic orbitals, in second variation, and positive where parallel to the atom's spin.", "The dipolar part is summed over the spin density of the run without spin–orbit coupling. It leaves out each atom's field on itself, taking an atom to be all the points that lie nearest to it.", "In its projected form, r²SCAN sees the spin density only along the direction that is being tested, so a tilt of the spins away from that direction has no exchange field.", "By the DFT code's own check, second variation's spin–orbit part may be off even in sign, through terms of higher order in the coupling or too coarse a k-mesh.", "The finest k-mesh has 3,456 points. The directions' energies are summed on it by tetrahedra, which have no smearing but converge more slowly with the k-mesh. The density, the spin and orbital moments and the elements' shares have a Gaussian smearing of 0.1 eV. The PAW data and the cutoff, of 528 eV, are the defaults of the DFT code."]}, "run_times": {"this_property": ["r²SCAN single point (16 atoms, 128 k-points, spin-polarised): 27 s on 4 vCPUs (Intel Xeon).", "NumPy and SciPy, dipolar sum over the spin density: 8 s on 4 vCPUs (Intel Xeon).", "r²SCAN single point with force-theorem magnetic anisotropy, continued from the converged state, 3 runs (16 atoms, 128 k-points, spin-polarised): from 2.1 min to 13 min (3,456-point k-mesh for the non-self-consistent bands) on 4 vCPUs (Intel Xeon), summing to 21 min.", "Together these used 87 vCPU-minutes."]}}